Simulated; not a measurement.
{"formula": "Y2CoIr3", "space_group": "R-3m", "property": "relaxed structure and formation energy", "method": {"name": "r²SCAN", "program": "our DFT code", "known_error": "On magnetic metals in our tests, it missed measured formation enthalpies by 0.08 eV per atom and volumes by 2% on average. Its competing phases and elements may have used any of our builds. Put on one zero, their energies agreed within 0.13 meV per atom in nine of ten, but about one magnetic run in fifty ended in another state."}, "notes": ["A learned potential took the relaxation's first steps, and DFT finished it. No distortion of lower symmetry was looked for, except any that an order of spins or orbitals brings, so the crystal may be unstable against one.", "The values with spin–orbit coupling rest on a further run, with no atom moved and the spins started along c. All the others leave it out.", "The hull is built from a list of measured and predicted phases of these elements, in the same method. Most of those were relaxed by a learned potential and then loosely by DFT, which in a few left the potential's cell as it was.", "In our tests the cohesive energies of 22 transition metals missed by 0.4 eV per atom on average, and a compound carries its elements' errors in proportion.", "The states at the Fermi level are averaged over about 0.1 eV.", "The formation energy is relative to hcp Y (ferromagnetic in r²SCAN, unlike the real metal; the moments lower that metal by about 40 meV per Y atom), ferromagnetic fcc Co (lower in r²SCAN than its usual form) and fcc Ir.", "Our list of phases has no other structure of this formula, so none was compared.", "r²SCAN puts the magnetic metals Cr, Fe and Co too low in energy beside many of their compounds, so one that has been made can seem unstable, most of all where that element is among its competing phases. In our tests, the formation energies of CoSb, Co₂P, Zr₂Co, HfCo₂, FeGe, FeSi and Cr₃Si lay about 0.1 to 0.2 eV per atom above measured ones, but those of Pt's alloys with Cr or Fe (CrPt₃, FePt, FePt₃ and Fe₃Pt) lay about as far below.", "r²SCAN can give a metal moments that are too large, or that the real one lacks, and can choose the wrong order."], "caution": "Some of these results are doubtful; see the notes after them.", "structure": {"cell": {"a": 5.405, "c": 12.28}, "sites": [["Y", "6c", 0, 0, 0.3733], ["Co", "3a", 0, 0, 0], ["Ir", "9d", 0.5, 0, 0.5]], "relaxed_in": "r²SCAN", "before_relaxation": {"source": "a guess, made by putting other elements into another crystal's structure, and relaxing or resizing it with learned potentials", "space_group": "R-3m", "cell": {"a": 5.376, "c": 12.289}, "sites": [["Y", "6c", 0, 0, 0.3738], ["Co", "3a", 0, 0, 0], ["Ir", "9d", 0.5, 0, 0.5]]}}, "values": {"formation_energy_eV_per_atom": -0.738, "energy_above_hull_meV_per_atom": 0, "cohesive_energy_eV_per_atom": 6.46, "band_gap_eV": 0.0, "states_at_fermi_level_per_eV_per_atom": 0.53, "unenhanced_sommerfeld_coefficient_mJ_per_K2_per_mol_of_atoms": 1.26, "density_g_per_cm3": 13.04, "volume_Å3_per_atom": 17.26, "magnetic_order": "antiferromagnetic", "kind_of_order_is_decided_in_this_method": true, "net_moment_μB_per_formula_unit": 0.0, "formation_energy_with_spin_orbit_eV_per_atom": -0.741, "band_gap_with_spin_orbit_eV": 0.0, "states_at_fermi_level_with_spin_orbit_per_eV_per_atom": 0.61, "dimensions_of_bonding": 3, "is_polar": false, "nearest_neighbours_Å": {"Co–Ir": 2.57, "Y–Ir": 2.98}, "neighbours": {"Y": "9 Ir (3 at 2.98 and 6 at 3.12 Å), 4 Y (1 at 3.11 and 3 at 3.27 Å) and 3 Co at 3.16 Å", "Co": "6 Ir at 2.57 Å and 6 Y at 3.16 Å [icosahedron]", "Ir": "2 Co at 2.57 Å, 4 Ir at 2.70 Å and 6 Y (2 at 2.98 and 4 at 3.12 Å) [icosahedron]"}, "lowest_mixture_of_other_formulas": [{"formula": "YIr2", "space_group": "Fd-3m", "share_of_atoms": 0.6, "formation_energy_eV_per_atom": -0.872, "structure_is_from": "the Materials Project"}, {"formula": "Y4Ir3", "space_group": "R-3m", "share_of_atoms": 0.233, "formation_energy_eV_per_atom": -0.859, "structure_is_from": "Alexandria"}, {"formula": "Co", "share_of_atoms": 0.167}], "energy_above_that_mixture_meV_per_atom": -14}, "repeats": [{"of": "relaxation and ground state", "report": ["VASP relaxed Y₂CoIr₃ again in r²SCAN, from our DFT code's structure but with its own starting spins, with VASP's own PAW files and energies of the elements. Our DFT code's values are in brackets.", "It has space group R-3m, with a = 5.406 Å (5.405 Å), c = 12.273 Å (12.280 Å).", "Formation energy: −0.738 eV per atom (−0.738).", "Volume: 17.26 Å³ per atom (17.26).", "Gap: 0.00 eV (0.00).", "Net moment: 1.56 μB per formula unit (0.00).", "Largest site moment: 1.64 μB (1.74).", "Magnetism: ferromagnetic, with a net moment of 1.56 μB per formula unit (μ₀M = 0.175 T). The moments within atomic spheres, whose radii are about 0.4 of each atom's shortest bond and so grow with it, are Y −0.05, Co 1.64, Ir 0.08 μB.", "This is the lowest state found from six collinear starts. On the structure relaxed from parallel spins, rougher runs with fewer k-points give the states these energies in meV per Co, by the share of Co–Co pairs that are opposed: parallel, 0; half at 5.15 Å, +15.0; 2/3 at 5.15 Å, +20; all at 5.15 Å, +34. With each relaxed and with the full k-points, the best other state of short period (2/3 at 5.15 Å) lies 21 meV per Co higher. An order that turns over less often, as with two layers up and two down, or unevenly, as with one spin in four, lies closer to parallel spins, at +12.6 meV per Co with the full k-points, but isn't counted as the best other state. The list leaves out the state without moments, which lies at +304."], "run_times": {"this_calculation": ["The learned potential PET-OMat, finite-difference Hessian to precondition DFT's relaxation, 5 runs: from 8 s (6 atoms) to 12 s (12 atoms) on 4 vCPUs, summing to 52 s."]}}], "notes_on_the_results": {"notes": ["The relaxed crystal is itself among the listed phases, one built by analogy with a form of Y₂NiIr₃.", "In its magnetic order, a distortion strains the crystal by up to 0.3%, which is averaged out in the structure that is given."]}, "run_times": {"relaxation_and_ground_state": ["The learned potential PET-OMat, first guess at the structure, which DFT may not use (6 atoms): 10 s on 4 vCPUs (Intel Xeon).", "Our DFT code, r²SCAN single point, 6 runs: from 6 s (6 atoms, 484 k-points, light settings) to 25 s (6 atoms, 1,024 k-points, spin-polarised) on 4 vCPUs, summing to 77 s.", "Our DFT code, r²SCAN single point, 4 runs (12 atoms, spin-polarised): from 16 s (256 k-points, light settings) to 35 s (512 k-points) on 16 vCPUs (AMD EPYC), summing to 86 s.", "Our DFT code, r²SCAN relaxation, 3 runs (spin-polarised): from 10 s (6 atoms, 7×7×7 k-mesh, 6 steps) to 27 s (12 atoms, 192 k-points, 4 steps) on 16 vCPUs (AMD EPYC), summing to 54 s.", "Our DFT code, r²SCAN single point with band energies (12 atoms, 512 k-points, bands at 308 k-points, spin-polarised): 52 s on 16 vCPUs (AMD EPYC).", "Our DFT code, r²SCAN single point with density of states (12 atoms, 108 k-points, 864-point k-mesh for the density of states, spin-polarised): 21 s on 16 vCPUs (AMD EPYC).", "Our DFT code, r²SCAN+SOC single point with density of states (12 atoms, 108 k-points, 864-point k-mesh for the density of states): 5.5 min on 16 vCPUs (AMD EPYC).", "Together these used 2.5 vCPU-hours."]}}